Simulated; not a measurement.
{"material": "HgIn", "space_group": "R-3m (166)", "method": "Plane-wave PAW DFT in our DFT code, on a perfect, fully ordered crystal, which may really be disordered, or stable only at another pressure or temperature. The main method, r²SCAN, relaxed it at 0 K within its space group, and searched its primitive cell for a lower electronic or magnetic state. Its Fermi surface is in r²SCAN, PBEsol, LAK (the meta-GGA of Lebeda, Aschebrock and Kümmel), HSE06 and r²SCAN with spin–orbit coupling, all from that structure and any moments, with no further search. Spin–orbit coupling is left out unless it's named. The interpolated bands were cut into sheets at a row of energies, for a thermal mean at 295 K, and Chambers's formula was summed over the electrons' semiclassical orbits on them, without magnetic breakdown. Except in any section on phonons, the scattering isn't calculated. Every state is assumed to have either the same mean free path λ or the same relaxation time, whose size then cancels from the weak-field Hall coefficient. In r²SCAN, HSE06 and r²SCAN with spin–orbit coupling the sheets are the program's coarser ones, since the run with the usual ones failed. The Hall tensors for assumed scattering in r²SCAN, HSE06 and r²SCAN with spin–orbit coupling, at 295 K, and any bands' parts of them, come instead from further runs, in which our own code summed the weak-field limit of Chambers's formula over the sheets' triangles, with no orbits. Those sheets were cut at the usual accuracy, though in r²SCAN and r²SCAN with spin–orbit coupling without the program's optional refinement.", "definitions": "The Hall tensor R is that of E = (R B) × J, and is negative for electrons. Its mean is a third of its trace. The Hall density is 1/|eR|, from that mean, and counts the carriers only for a single round pocket. ρλ is the resistivity times an equal path, and its mean is that of the mean conductivity. The Hall mobility is the size of the mean R over the mean resistivity, so in an anisotropic metal it mixes directions. It's left out where the anisotropy is extreme, or puts it above the mobility for every choice of axes. The ballistic conductance is per area of the named plane. x lies along a, y in the plane of a and b, and z at right angles to both.", "tests": "Our tests, as shares of a Hall tensor's largest component (or of 0.5e-10 m³/C, if that is more), for assumed scattering: in the main method, finer meshes and sheets moved about 4,000 metals' tensors at 0 K by a median 0.3%, about one in 100 by over 10%, and the worst by 56%. Our own sum over the triangles stands in for the orbits where the usual sheets failed, where ρλ differs over tenfold between directions, or where the tensors at 0 and 295 K lie very far apart. In PBEsol, VASP with BoltzTraP2 repeated 131 cells of up to 8 atoms within a median 2.5% for equal paths and 5% for equal times, though a tenth were over about 20% off, and the worst 73%. The finer settings moved the mean transverse magnetoresistance at 100 T nm by a median 0.3% of itself and up to 20%, where it's over 0.001%. HSE06's k-mesh is twice as coarse as the others', and neither it nor the phonons' meshes were tested.", "lab_check": "Our Hall coefficients missed their lab check, which was fixed beforehand for equal paths. In 15 nonmagnetic compounds at room temperature, two of them silicides and none an aluminide, the main method's differed from the measured ones by a median 59%, with one sign wrong, and 5 of 14 elements' signs were wrong too. For equal times the compounds' differed by 57%, with no sign wrong. With the phonons' own scattering they differed by 39%, with no sign wrong, in the 14 that gave a value. Most of the measurements are of films or were read off figures, and three doubtful ones were left out. Other studies of three of our worst misses, which we looked for only afterwards, differ from those used by up to tenfold and lie nearer to ours, so these figures may overstate our errors up to twofold.", "doubts": ["Some of these results are doubtful; see the notes after them."], "with_the_phonons'_scattering": {"method": "The linearised Boltzmann equation was solved at 295 K, at each functional's own 0 K lattice and without spin–orbit coupling, with harmonic phonons and their couplings from density-functional perturbation theory. It leaves out thermal expansion, anharmonicity, defects and all other scattering. The mean free path is ρλ over the resistivity, averaged over three axes.", "doubts": ["Some of these results are doubtful; see the notes after them."], "by_method": {"r²SCAN": {"Hall_coefficient_1e-10_m3_C": {"field along a": -0.879, "field along c": -0.436, "mean": -0.731}, "resistivity_uohm_cm": {"along a": 17.0, "along c": 13.9, "mean": 15.8}, "mean_free_path_nm": 5.28, "Hall_mobility_cm2_V_s": 4.6, "cell_lengths_A": [3.73, 3.73, 12.868]}, "PBEsol": {"Hall_coefficient_1e-10_m3_C": {"field along a": -0.786, "field along c": -0.38, "mean": -0.651}, "resistivity_uohm_cm": {"along a": 15.7, "along c": 13.5, "mean": 14.9}, "mean_free_path_nm": 5.5, "Hall_mobility_cm2_V_s": 4.4, "cell_lengths_A": [3.603, 3.603, 13.104]}, "RPBE": {"Hall_coefficient_1e-10_m3_C": {"field along a": -2.03, "field along c": -0.854, "mean": -1.64}, "resistivity_uohm_cm": {"along a": 40.7, "along c": 35.8, "mean": 38.9}, "mean_free_path_nm": 2.53, "Hall_mobility_cm2_V_s": 4.2, "cell_lengths_A": [3.751, 3.751, 14.447]}}, "the_resistivity's_lab_check": "This method missed its lab check. At room temperature the main method differed from the measured phonon-limited resistivities of 10 compounds by a factor of 1.6 on average (7 too low). Studies of one compound can differ by 70%. It differed from 16 less certain values, most of which include defects' resistance, by a factor of 1.9 on average (15 too low).", "notes_on_the_results": {"doubts": ["In RPBE a length of its cell is over 10% from the main method's."]}}, "Hall_coefficient_at_295_K_for_assumed_scattering_1e-10_m3_C": {"r²SCAN": {"equal_mean_free_paths": {"field along a": -0.383, "field along c": -0.398, "mean": -0.388}, "equal_relaxation_times": {"field along a": -0.444, "field along c": -0.325, "mean": -0.404}}, "PBEsol": {"equal_mean_free_paths": {"field along a": -0.438, "field along c": -0.417, "mean": -0.431}, "equal_relaxation_times": {"field along a": -0.514, "field along c": -0.385, "mean": -0.471}}, "LAK": {"equal_mean_free_paths": {"field along a": -0.406, "field along c": -0.456, "mean": -0.422}, "equal_relaxation_times": {"field along a": -0.436, "field along c": -0.386, "mean": -0.419}}, "HSE06": {"equal_mean_free_paths": {"field along a": -0.35, "field along c": -0.314, "mean": -0.338}, "equal_relaxation_times": {"field along a": -0.43, "field along c": -0.285, "mean": -0.381}}, "r²SCAN with spin–orbit coupling": {"equal_mean_free_paths": {"field along a": -0.358, "field along c": -0.406, "mean": -0.374}, "equal_relaxation_times": {"field along a": -0.461, "field along c": -0.3, "mean": -0.408}}}, "its_mean_for_equal_paths": {"sign": "All 5 methods with a value have it negative, though they share that assumption.", "range_across_methods_1e-10_m3_C": 0.093, "as_percent_of_their_mean_size": 24.0}, "from_that_mean": {"r²SCAN": {"sign": "as of electrons", "Hall_density_1e22_per_cm3": 16.1, "Hall_density_per_atom": 4.16, "Hall_mobility_for_each_nm_of_path_cm2_V_s": 0.464}, "PBEsol": {"sign": "as of electrons", "Hall_density_1e22_per_cm3": 14.5, "Hall_density_per_atom": 3.74, "Hall_mobility_for_each_nm_of_path_cm2_V_s": 0.516}, "LAK": {"sign": "as of electrons", "Hall_density_1e22_per_cm3": 14.8, "Hall_density_per_atom": 3.82, "Hall_mobility_for_each_nm_of_path_cm2_V_s": 0.499}, "HSE06": {"sign": "as of electrons", "Hall_density_1e22_per_cm3": 18.5, "Hall_density_per_atom": 4.77, "Hall_mobility_for_each_nm_of_path_cm2_V_s": 0.414}, "r²SCAN with spin–orbit coupling": {"sign": "as of electrons", "Hall_density_1e22_per_cm3": 16.7, "Hall_density_per_atom": 4.31, "Hall_mobility_for_each_nm_of_path_cm2_V_s": 0.438}}, "by_band_in_r²SCAN_for_equal_paths": {"about": "The bands near the Fermi level, upwards in energy, but for those with next to no part. Two that a screw axis sticks together on a face of the zone count as one.", "bands": [{"percent_of_the_conductivity": 10.8, "part_of_the_mean_Hall_coefficient_1e-10_m3_C": 0.61}, {"percent_of_the_conductivity": 53.2, "part_of_the_mean_Hall_coefficient_1e-10_m3_C": -0.131}, {"percent_of_the_conductivity": 36.0, "part_of_the_mean_Hall_coefficient_1e-10_m3_C": -0.867}]}, "magnetoresistance": {"about": "The rise of the resistivity in a field, in % and to no finer than 0.001, for equal paths. It depends only on the field times the path. A mean is over fields and currents along x, y and z. These values have no lab check.", "transverse_mean": {"r²SCAN": {"100 T nm": 1.1, "1000 T nm": 28.0}, "PBEsol": {"100 T nm": 1.1, "1000 T nm": 28.0}, "LAK": {"100 T nm": 1.1, "1000 T nm": 28.0}, "HSE06": {"100 T nm": 1.1, "1000 T nm": 28.0}, "r²SCAN with spin–orbit coupling": {"100 T nm": 0.94, "1000 T nm": 27.0}}, "longitudinal_mean": {"r²SCAN": {"100 T nm": 0.66, "1000 T nm": 21.0}, "PBEsol": {"100 T nm": 0.62, "1000 T nm": 20.0}, "LAK": {"100 T nm": 0.63, "1000 T nm": 20.0}, "HSE06": {"100 T nm": 0.68, "1000 T nm": 21.0}, "r²SCAN with spin–orbit coupling": {"100 T nm": 0.54, "1000 T nm": 20.0}}, "in_r²SCAN_at_100_T_nm": {"field along x": {"current along x": 0.71, "current along y": 1.1, "current along z": 1.2}, "field along y": {"current along x": 1.1, "current along y": 0.69, "current along z": 1.2}, "field along z": {"current along x": 1.0, "current along y": 1.0, "current along z": 0.57}}}, "Fermi_surface": {"r²SCAN": {"rho_lambda_1e-16_ohm_m2": {"along a": 8.87, "along c": 7.51, "mean": 8.37}, "mean_speed_1e5_m_s": 14.5, "ballistic_conductance_1e15_S_m2": {"(0001)": 0.971, "(10-10)": 0.873, "(11-20)": 0.852, "(10-11)": 0.884}}, "PBEsol": {"rho_lambda_1e-16_ohm_m2": {"along a": 8.83, "along c": 7.53, "mean": 8.35}, "mean_speed_1e5_m_s": 14.1, "ballistic_conductance_1e15_S_m2": {"(0001)": 0.969, "(10-10)": 0.874, "(11-20)": 0.854, "(10-11)": 0.887}}, "LAK": {"rho_lambda_1e-16_ohm_m2": {"along a": 9.05, "along c": 7.48, "mean": 8.46}, "mean_speed_1e5_m_s": 14.5, "ballistic_conductance_1e15_S_m2": {"(0001)": 0.967, "(10-10)": 0.857, "(11-20)": 0.836, "(10-11)": 0.87}}, "HSE06": {"rho_lambda_1e-16_ohm_m2": {"along a": 8.58, "along c": 7.44, "mean": 8.17}, "mean_speed_1e5_m_s": 15.9, "ballistic_conductance_1e15_S_m2": {"(0001)": 0.985, "(10-10)": 0.899, "(11-20)": 0.878, "(10-11)": 0.908}}, "r²SCAN with spin–orbit coupling": {"rho_lambda_1e-16_ohm_m2": {"along a": 9.02, "along c": 7.69, "mean": 8.53}, "mean_speed_1e5_m_s": 14.1, "ballistic_conductance_1e15_S_m2": {"(0001)": 0.948, "(10-10)": 0.858, "(11-20)": 0.835, "(10-11)": 0.868}}}, "at_0_K": {"Hall_coefficient_1e-10_m3_C": {"r²SCAN": {"equal_mean_free_paths": {"field along a": -0.382, "field along c": -0.398, "mean": -0.387}, "equal_relaxation_times": {"field along a": -0.445, "field along c": -0.325, "mean": -0.405}}}, "largest_change_of_a_component_with_finer_meshes_and_sheets_in_r²SCAN": {"equal_mean_free_paths": {"1e-10_m3_C": 0.001, "percent_of_the_largest_component": 0.3}, "equal_relaxation_times": {"1e-10_m3_C": 0.002, "percent_of_the_largest_component": 0.4}}}, "copper_calculated_likewise": {"Hall_coefficient_at_295_K_1e-10_m3_C": {"with_the_phonons'_scattering": {"r²SCAN": -0.399, "PBEsol": -0.389, "RPBE": -0.477}, "equal_mean_free_paths": {"r²SCAN": -0.357, "PBEsol": -0.358, "LAK": -0.35, "HSE06": -0.375}, "equal_relaxation_times": {"r²SCAN": -0.452, "PBEsol": -0.453, "LAK": -0.444, "HSE06": -0.472}}, "transverse_magnetoresistance_at_100_T_nm_percent": {"r²SCAN": 0.027, "PBEsol": 0.027, "LAK": 0.027, "HSE06": 0.028}}, "structure_in_r²SCAN": {"conventional_cell": {"lengths_A": [3.7296, 3.7296, 12.868], "angles_deg": [90.0, 90.0, 120.0]}, "primitive_vectors_A": [[1.8648, 1.0767, 4.2893], [-1.8648, 1.0767, 4.2893], [0.0, -2.1533, 4.2893]], "fractional_sites": [["Hg", 0.0, 0.0, 0.0], ["In", 0.5, 0.5, 0.5]]}, "notes_on_the_results": {"doubts": ["In r²SCAN its bands' parts of the mean Hall coefficient for equal paths nearly cancel, so unequal scattering could change even its sign."]}, "run_times": ["r²SCAN relaxation of the crystal, with a search for lower electronic states, in our DFT code (2 atoms): 159 s on 32 vCPUs (Intel Xeon).", "r²SCAN Fermi sheets at 295 K, with their orbits in a magnetic field, in our DFT code, in which at least one calculation stopped for want of memory: 69 s on 16 vCPUs (Intel Xeon).", "r²SCAN Fermi sheets at 295 K, with their orbits in a magnetic field, in our DFT code (2 atoms): 58 s on 16 vCPUs (AMD EPYC 9755).", "r²SCAN Fermi sheets at 0 K, with their orbits in a magnetic field, in our DFT code, 2 runs (2 atoms): 26 to 49 s each on 16 vCPUs (AMD EPYC, AMD EPYC 9755).", "PBEsol Fermi sheets at 295 K, with their orbits in a magnetic field, in our DFT code (2 atoms): 62 s on 16 vCPUs (AMD EPYC).", "LAK Fermi sheets at 295 K, with their orbits in a magnetic field, in our DFT code (2 atoms): 358 s on 16 vCPUs (Intel Xeon).", "HSE06 Fermi sheets at 295 K, with their orbits in a magnetic field, in our DFT code, in which at least one calculation stopped for want of memory: 109 s on 16 vCPUs (Intel Xeon).", "HSE06 Fermi sheets at 295 K, with their orbits in a magnetic field, in our DFT code (2 atoms): 31 s on 16 vCPUs (AMD EPYC).", "r²SCAN with spin–orbit coupling Fermi sheets at 295 K, with their orbits in a magnetic field, in our DFT code, in which at least one calculation stopped for want of memory: 35 s on 16 vCPUs (AMD EPYC).", "r²SCAN with spin–orbit coupling Fermi sheets at 295 K, with their orbits in a magnetic field, in our DFT code (2 atoms): 45 s on 16 vCPUs (AMD EPYC 9755).", "r²SCAN phonons and their Hall coefficient, in our DFT code (2 atoms): 622 s on 32 vCPUs (Intel Xeon).", "PBEsol relaxation of the crystal, with a search for lower electronic states, in our DFT code (2 atoms): 58 s on 32 vCPUs (Intel Xeon).", "PBEsol phonons and their Hall coefficient, in our DFT code (2 atoms): 631 s on 32 vCPUs (AMD EPYC 9755).", "RPBE relaxation of the crystal, with a search for lower electronic states, in our DFT code (2 atoms): 86 s on 32 vCPUs (Intel Xeon).", "RPBE phonons and their Hall coefficient, in our DFT code (2 atoms): 205 s on 32 vCPUs (AMD EPYC).", "r²SCAN Fermi sheets at 295 K, for the sum over their triangles, in our DFT code (2 atoms): 21 s on 16 vCPUs (AMD EPYC).", "HSE06 Fermi sheets at 295 K, for the sum over their triangles, in our DFT code (2 atoms): 688 s on 16 vCPUs (AMD EPYC).", "r²SCAN with spin–orbit coupling Fermi sheets at 295 K, for the sum over their triangles, in our DFT code (2 atoms): 27 s on 16 vCPUs (AMD EPYC)."]}